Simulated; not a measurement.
{"property": "binding of a point defect to a dislocation", "host": "C", "host_structure": "diamond-cubic", "dislocation": "90° Shockley partial", "burgers_vector": "1/6⟨112⟩, 1.45 Å long", "line": "⟨110⟩", "glide_plane": "{111}", "form": "glide set, with the double-period reconstruction", "defect": "interstitial He", "series": ["Interstitials at the 90° Shockley partial (double period) in diamond, by defect", "Interstitial He at the dislocations of diamond, by dislocation", "Interstitial He at the 90° Shockley partial (double period) in diamond-cubic elements, by host"], "definition": "The defect's energy in the perfect crystal less that at its best place found at the core, each over the same cell without it, so that a positive value means attraction. The defect is defined by the atoms added and removed, and may take any shape. The main value has the Fermi level at the middle of each method's own gap, and on each side the charge that HSE06 makes stable there, among those found. The cores' own bands keep their filling.", "cell": "A periodic cell of 576 atoms, 10.1 Å long along the line, has two straight dislocations of opposite sign, joined by a ribbon of intrinsic stacking fault. Each lies 12 Å from the nearest other, and the cell was strained to cancel its mean stress, except along the line. One dislocation takes the defect.", "method": "Plane-wave PAW DFT in our DFT code, at 0 K, with no vibrations or spin–orbit coupling. Every run has a cutoff of 330 eV (the middle of its fade, and below the program's default for many elements) and Gaussian smearing of 0.01 eV. r²SCAN relaxed the structures, at its own lattice. The values in HSE06 and a dielectric-dependent r²SCAN hybrid (17.3% exact exchange, which is 1/ε∞ in r²SCAN) are single points on those. Each supercell's energy follows our DFT code's search for lower electronic states, magnetic ones included. The reference is a perfect supercell of 576 atoms with the same length along the line. Forces are under 0.02 eV/Å, at the k-point (¼, ¼, ¼). Charged cells have Kumagai and Oba's correction, with r²SCAN's static permittivity (a mean of 5.8), and the two cells are aligned by the potential at the atoms farthest from the cores. A charge counts only where our own test finds its carriers bound to the defect, and not spread through the cell or along a core. A carrier that only a hybrid's own relaxation would trap is missed.", "search": "At the core the learned potential PET-MAD made 96 relaxations, from unlike hollows and other places and from random leaps. At each charge of the main search another learned potential relaxed 76 starts. DFT relaxed 3 structures: the lowest of those. The perfect crystal was searched likewise, with 1 in DFT.", "known_errors": "This kind of calculation missed its small check against measurements. In Si, r²SCAN binds neutral O 44% and neutral B 90% more strongly than measured, and neutral Au 53% more weakly, though measurements average over sites. A weaker check of sites, mostly against images of nitride alloys, passed with 9 of 10: in eight cases in GaN, AlN and diamond (four from one experiment) r²SCAN puts the solute on the observed side of the core, as its size alone would, and in GaN it picks the dislocation that gathers more Al, but not the one that gathers more Mg. Binding energies in other hosts, and the charge levels, are unchecked. In 15 repeats, a cell with 1.8 times the atoms changed r²SCAN's binding by 0.025 eV (3%) on average, and by up to 0.08 eV (20%) for a charged dopant in GaAs. In 5, a longer line changed it by 0.016 eV (1%) on average. In 29 random cases, two searches from different seeds, one twice as wide and neither with exchanges of atoms, gave main values within 0.05 eV in 25. For a vacancy and an interstitial in SiC they differed by 0.6 and 0.7 eV (19 and 66%). In 6 cases the energy at some charge differed by over 0.1 eV, so the other charges and the levels are less sure. On 67 bindings in 14 semiconductors, r²SCAN in VASP differed by 0.024 eV (2%) on average, and at most by 0.18 eV (43%), for Cu in InP. That leaves out five in which VASP ended in another spin state, and those in which it gave no value. In 58 tests of r²SCAN, PBEsol and RPBE on small cells, these settings gave forces within 0.5% of those at 600 eV with the default cores.", "charge": {"at_the_core": 0, "in_the_perfect_crystal": 0}, "binding_energy_eV": {"r²SCAN": 2.78, "HSE06": 2.72, "dielectric-dependent r²SCAN hybrid": 2.79}, "agreement": "All find attraction. They span 0.07 eV, or 3% of their mean size.", "charge_levels": {"about": "Transitions between the charges that count, in eV above the perfect crystal's valence edge, so with no shallow, hydrogen-like ones. HSE06 has only the charges that r²SCAN makes stable in or near its gap, at the core or in the crystal. The core's are given only within the window in which the clean core stays neutral, as judged by the clean array's bands and by opening a bond to trap two carriers.", "r²SCAN": {"crystal's_gap": 4.38, "in_the_perfect_crystal": "none found", "window": [0.01, 3.88], "at_the_core": "none found", "binding_eV_with_the_Fermi_level_at_the_window's_ends": [2.78, 2.78]}, "HSE06": {"crystal's_gap": 5.29, "in_the_perfect_crystal": "none found", "window": [0.01, 4.81], "at_the_core": "none found", "binding_eV_with_the_Fermi_level_at_the_window's_ends": [2.72, 2.72]}}, "by_place": {"about": "r²SCAN's binding at each unlike place that it relaxed, with the charge 0 there and in the perfect crystal.", "columns": ["x from the core's middle (Å)", "y", "the clean site's volume (% over the crystal's)", "nearest atoms", "binding (eV)"], "rows": [[0.9, 0.5, 5.6, "11 C at 1.76–2.17 Å", 2.78], [-0.9, 0.3, 6.6, "9 C at 1.69–2.00 Å", 2.13], [1.2, -1.2, 1.6, "9 C at 1.65–2.05 Å", 1.72]]}, "structures_in_r²SCAN": {"about": "Of the main states. Atoms are given in Å from the guest, with z along the line, and at the core y normal to {111}. The crystal's nearest neighbours are 1.54 Å apart. An interstitial's clean site is the six nearest atoms of the clean cell. A Löwdin charge depends on its basis, and suits only a comparison of the two places.", "clean_core": {"period_ang": 5.03, "in_5.03_ang_of_line": {"rings_of_3_4_5_or_7_atoms": {"5": 4, "7": 8}, "atoms_without_their_four_usual_neighbours": {}}, "shortest_and_longest_bonds_ang": {"C–C": [1.48, 1.71]}, "least_and_greatest_bond_angle_deg": [94, 133]}, "at_the_core": {"ang_from_the_core's_middle": 1.1, "side": "away from the extra half-plane (stretched)", "clean_site's_Voronoi_volume_percent_over_the_crystal's": 5.6, "electron's_potential_energy_at_the_clean_site_over_the_far_atoms'_eV": -0.15, "nearest_atoms": "11 C at 1.76–2.17 Å", "host_atoms_that_moved_over_0.3_bonds": 0, "Lowdin_charge_e": 0.09, "moment_added_to_the_cell_muB": 0.0, "atoms": ["He 0.00 0.00 0.00", "C 1.66 -0.60 0.06", "C -1.05 0.93 -1.09", "C 1.49 0.99 0.11", "C -0.42 -0.63 1.63", "C -1.41 -0.64 -0.95", "C -1.29 -1.26 0.58", "C -0.78 0.93 1.48", "C 0.66 1.46 -1.14", "C 1.06 -1.11 1.36", "C 1.02 -1.23 -1.30", "C 0.69 1.50 1.40", "C -1.67 1.44 0.18", "C -0.51 -1.24 -1.98"]}, "in_the_perfect_crystal": {"nearest_atoms": "10 C at 1.60–1.82 Å", "host_atoms_that_moved_over_0.3_bonds": 0, "Lowdin_charge_e": 0.12, "moment_added_to_the_cell_muB": 0.0, "relaxation_volume_from_the_cell's_pressure_ang3": 4.3, "atoms": ["He 0.00 0.00 0.00", "C 0.75 -0.53 -1.30", "C 0.00 1.60 0.00", "C 0.75 -0.53 1.31", "C -1.51 -0.53 0.00", "C 0.74 1.05 -1.29", "C -0.74 -1.05 -1.29", "C -1.49 1.05 0.00", "C 0.74 1.05 1.29", "C -0.74 -1.05 1.29", "C 1.49 -1.05 0.00"]}}, "run_times": ["r²SCAN relaxation of the host alone in the dipole's cell, with a search for lower electronic states, in our DFT code (576 atoms): 310 s on 8 vCPUs (AMD EPYC).", "a search of a defect's sites and shapes, with the learned potential PET-MAD, 2 runs (576 atoms): 450 to 706 s each on 16 vCPUs (AMD EPYC).", "r²SCAN relaxation of the defect in the dipole's cell, with a search for lower electronic states, in our DFT code, 3 runs (577 atoms): 13 to 14 s each on one H100.", "relaxations with a learned potential, and not DFT, 6 runs (577 atoms): 13 to 25 s each on one shared H100.", "HSE06 single point of the defect in the dipole's cell, with a search for lower electronic states, in our DFT code (577 atoms): 23 s on one H100.", "HSE06 single point of the host alone in the dipole's cell, with a search for lower electronic states, in our DFT code (576 atoms): 22 s on one H200.", "r²SCAN relaxation of carriers that the clean core traps, in the dipole's cell, with a search for lower electronic states, in our DFT code, 2 runs (576 atoms): 314 to 429 s each on 8 vCPUs (AMD EPYC).", "dielectric-dependent r²SCAN hybrid single point of the defect in the dipole's cell, with a search for lower electronic states, in our DFT code (577 atoms): 27 s on one H100.", "dielectric-dependent r²SCAN hybrid single point of the host alone in the dipole's cell, with a search for lower electronic states, in our DFT code (576 atoms): 29 s on one H100.", "r²SCAN relaxation of the host alone in the perfect supercell, with a search for lower electronic states, in our DFT code (576 atoms): 261 s on 8 vCPUs (AMD EPYC).", "r²SCAN relaxation of the defect in the perfect supercell, with a search for lower electronic states, in our DFT code (577 atoms): 291 s on 8 vCPUs (AMD EPYC).", "HSE06 single point of the defect in the perfect supercell, with a search for lower electronic states, in our DFT code (577 atoms): 21 s on one H200.", "HSE06 single point of the host alone in the perfect supercell, with a search for lower electronic states, in our DFT code (576 atoms): 25 s on one H200.", "dielectric-dependent r²SCAN hybrid single point of the defect in the perfect supercell, with a search for lower electronic states, in our DFT code (577 atoms): 29 s on one H200.", "dielectric-dependent r²SCAN hybrid single point of the host alone in the perfect supercell, with a search for lower electronic states, in our DFT code (576 atoms): 42 s on one H200."]}